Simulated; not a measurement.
{"formula": "Na2CaVO(PO4)2", "space_group": "Pnma", "property": "lattice thermal conductivity", "of": {"temperature_K": 600}, "method": {"name": "the phonons' Boltzmann equation with three-phonon, four-phonon and isotope scattering but none by spins, and wave-like tunnelling between branches, on forces from r²SCAN+U", "program": "The DFT code, phono3py 4.13 and FourPhonon 1.3, with our own scripts for the force constants", "known_error": "In our test of r²SCAN near 300 K on 7 crystals with such strongly damped phonons, it was typically a factor of 1.4 from the measured value, and mostly too low. None of those was a metal or a magnet, or held hydrogen."}, "notes": ["The conductivity is a mean over directions, for the perfect lattice as it is at 0 K, whether or not that survives to this temperature.", "The force constants were fitted to the forces in 36 randomly displaced supercells, with Born charges found by perturbation theory with PBEsol+U, on the crystal as relaxed in that, with a U of 2.4 eV on V.", "The forces are those of the ferromagnetic state that was calculated, at 0 K. Heat that the spins carry is left out, and so is their scattering of phonons. That scattering would lower the lattice's part, above all where the spins are disordered. In our test at 300 K, MnF₂, MnO and MnTe, and NiO and Fe₂O₃ with a U, came out at 0.7 to 1.4 times their measured conductivities, but Cr₂O₃ at 3.4 times.", "The strongest bonds set the cubic forces' share, which says little of a loosely held atom.", "The carriers' medians are weighted by the heat that each mode carries, and that of the free path needn't be the product of the other two. These medians follow whichever modes still carry the heat, so more scattering can raise them.", "Branches are counted from the lowest at each wavevector.", "The phonons' mesh has 63 wavevectors, and a listed mode's share of the heat is that of all its equivalent wavevectors together. The modes nearest Γ also stand for the longer waves that the mesh misses, so their shares, and those of the lowest frequencies, depend on the mesh. The four-phonon rates are sampled at random, so the lifetime and share of a mode that is scattered mostly that way can be far off.", "Tunnelling between branches is in the conductivity, and is left out of the shares of the heat and of the medians.", "An element's sites are numbered in the order in which the structure lists them.", "The heat capacity and the diffusivity too are the vibrations' alone.", "Wavevectors q are in the reciprocal axes of the conventional cell.", "The remaining notes are on the crystal's structure and ground state.", "r²SCAN+U can choose the wrong magnetic order, or give one to a crystal that really has none.", "A U can give moments to a compound with one d electron that really has none, as it does the metal SrVO₃, and VO₂, whose ions really pair."], "caution": "Some of these results are doubtful; see the notes after them.", "values": {"conductivity_W_per_m_K": 1.6, "conductivity_by_axis_W_per_m_K": {"a": 1.6, "b": 1.9, "c": 1.4}, "isotopically_pure_conductivity_W_per_m_K": 1.6, "conductivity_in_100_nm_grains_W_per_m_K": 1.6, "conductivity_by_axis_within_one_100_nm_grain_W_per_m_K": {"a": 1.5, "b": 1.8, "c": 1.4}, "frequency_below_which_heat_is_carried_in_100_nm_grains_cm-1": {"50%": 72, "90%": 257}, "percent_of_heat_by_the_lowest_three_branches_in_100_nm_grains": 64, "lattice_thermal_diffusivity_mm2_per_s": 0.52, "isochoric_heat_capacity_MJ_per_m3_K": 3.16, "heat_carriers": {"median_free_path_nm": 6.2, "median_speed_km_per_s": 3.6, "median_lifetime_ps": 1.6, "percent_of_heat_capacity_that_carries_half_the_heat": 0.58}, "frequency_below_which_heat_is_carried_cm-1": {"50%": 71, "90%": 236}, "percent_of_heat_by_frequency_cm-1": {"0 to 50": 16, "50 to 100": 58, "100 to 150": 10, "150 to 200": 3, "200 to 250": 3, "250 to 300": 2, "300 to 350": 2, "350 to 400": 2, "over 400": 4}, "percent_of_heat_by_branch": {"1": 24, "2": 27, "3": 15, "4": 3, "5": 5, "6": 1, "7 to 180": 24}, "modes_that_carry_the_most_heat": [{"branch": 3, "at": "q = (0, 1/7, 0)", "equivalent_wavevectors": 2, "frequency_cm-1": 55, "speed_km_per_s": 7.2, "lifetime_ps": 3.5, "percent_of_heat": 5.0}, {"branch": 3, "at": "q = (0, 0, 1/3)", "equivalent_wavevectors": 2, "frequency_cm-1": 72, "speed_km_per_s": 6.1, "lifetime_ps": 2.0, "percent_of_heat": 4.1}, {"branch": 2, "at": "q = (1/3, 1/7, 0)", "equivalent_wavevectors": 4, "frequency_cm-1": 56, "speed_km_per_s": 4.1, "lifetime_ps": 2.6, "percent_of_heat": 3.5}, {"branch": 1, "at": "q = (1/3, 1/7, 1/3)", "equivalent_wavevectors": 8, "frequency_cm-1": 65, "speed_km_per_s": 3.5, "lifetime_ps": 1.8, "percent_of_heat": 3.2}, {"branch": 2, "at": "q = (0, 0, 1/3)", "equivalent_wavevectors": 2, "frequency_cm-1": 45, "speed_km_per_s": 3.9, "lifetime_ps": 3.7, "percent_of_heat": 3.1}, {"branch": 2, "at": "q = (1/3, 0, 0)", "equivalent_wavevectors": 2, "frequency_cm-1": 43, "speed_km_per_s": 3.9, "lifetime_ps": 3.9, "percent_of_heat": 3.0}, {"branch": 2, "at": "q = (1/3, 1/7, 1/3)", "equivalent_wavevectors": 8, "frequency_cm-1": 69, "speed_km_per_s": 3.6, "lifetime_ps": 1.6, "percent_of_heat": 3.0}, {"branch": 1, "at": "q = (1/3, 1/7, 0)", "equivalent_wavevectors": 4, "frequency_cm-1": 52, "speed_km_per_s": 3.8, "lifetime_ps": 2.5, "percent_of_heat": 2.9}], "heat_capacity_weighted_anharmonic_linewidth_percent_of_frequency": 5.6, "that_linewidth_without_four_phonon_scattering_percent": 3.7, "cubic_forces_at_classical_thermal_displacements_percent_of_harmonic": 21, "four_phonon_percent_of_heat_carrying_phonons_scattering": 16, "tunnelling_percent_of_conductivity": 51}, "structure": {"cell": {"a": 10.51, "b": 6.565, "c": 10.047}, "sites": [["Na", "8d", 0.2134, 0.003, 0.1343], ["Ca", "4c", 0.0603, 0.25, 0.4109], ["V", "4c", 0.0329, 0.25, 0.8068], ["P", "4c", 0.321, 0.25, 0.9181], ["P", "4c", 0.4098, 0.25, 0.3639], ["O", "4c", 0.1105, 0.25, 0.6682], ["O", "4c", 0.1746, 0.25, 0.9359], ["O", "4c", 0.2745, 0.25, 0.3056], ["O", "4c", 0.3559, 0.25, 0.7697], ["O", "4c", 0.4073, 0.25, 0.5162], ["O", "8d", 0.0122, 0.5646, 0.8088], ["O", "8d", 0.124, 0.564, 0.4883]], "relaxed_in": "r²SCAN+U (U = 1 eV on V)", "starting_structure": "a measured one from the Crystallography Open Database"}, "ground_state": {"method": "r²SCAN+U", "program": "dft", "energy_above_hull_meV_per_atom": 0, "magnetic_order": "ferromagnetic", "kind_of_order_is_decided_in_this_method": false}, "notes_on_the_results": {"notes": ["The conductivity would be 12% higher without four-phonon scattering, and unchanged in the relaxation-time approximation.", "Our own correction for the longest sound waves, which phono3py's mesh samples poorly, gives 10% of the conductivity.", "The grains' walls are taken to scatter every phonon. The conductivity in grains includes 0.83 W/(m K) of tunnelling, which was calculated again with the walls' scattering added to the modes' widths. The values by axis within one grain include tunnelling.", "Tunnelling isn't calculated again for the mean values without four-phonon scattering and with one isotope of each element, but is held at 0.83 W/(m K).", "By the fitted force constants, the lowest optical mode at Γ is 88 cm⁻¹, moving the atoms mostly along b, with 49% of its kinetic energy on O (37% on O7) and 39% on Ca; and the lowest mode of the waves that double the cell, at q = (1/2, 0, 0), is 60 cm⁻¹, moving the atoms mostly along b, with 41% of its kinetic energy on O, 17% on P, 15% on V, 14% on Na and 12% on Ca. A mode can be low because its atoms are heavy, so these shares needn't show which atom is held most loosely.", "At 600 K its phonons are strongly damped. Heat then also shifts their frequencies, which is left out, and can change the value by a third or more.", "A separate calculation of its harmonic spectrum, by frozen waves, found no imaginary mode at its own wavevectors.", "The remaining notes are on the crystal's structure and ground state.", "The magnetic order is undecided, since the lowest states are too close to rank with confidence."]}, "run_times": {"this_property": ["Drawing of randomly displaced supercells: 10 s on 4 vCPUs (AMD EPYC).", "r²SCAN+U single point, 40 runs (spin-polarised): from 36 s (180 atoms, 1 k-point) to 6.3 min (300 atoms, 4 k-points) on 16 vCPUs, summing to 86 min.", "PBEsol+U single point, 3 runs (60 atoms, spin-polarised): from 18 s (16 k-points) to 41 s (54 k-points) on 16 vCPUs (Intel Xeon), summing to 81 s.", "PBEsol+U search for the lowest filling of the orbitals (60 atoms, 4 k-points, spin-polarised, light settings): 2.2 min on 4 vCPUs (Intel Xeon).", "PBEsol+U relaxation (60 atoms, 16 k-points, spin-polarised, 6 steps): 55 s on 16 vCPUs (Intel Xeon).", "PBEsol+U single point with band energies, 2 runs (60 atoms, 54 k-points, spin-polarised): 81 s (bands at 34 k-points) and 2.3 min (bands at 57 k-points) on 16 vCPUs (Intel Xeon).", "PBEsol+U DFPT permittivity and Born charges with their ground state (60 atoms, 24 k-points, further k-points of its own for the field's response, spin-polarised): 5.2 min on 16 vCPUs (Intel Xeon).", "phono3py and FourPhonon, phonon Boltzmann transport with three-phonon scattering and randomly sampled four-phonon processes, after a fit of force constants to given forces (60 atoms, 63 three-phonon q-points): 19 min on 16 vCPUs (Intel Xeon).", "Together these used 31 vCPU-hours."]}}